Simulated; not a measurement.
{"formula": "La2ZnZrO6", "space_group": "R-3", "property": "band gap", "method": {"name": "HSE06, without phonons or spin–orbit coupling, but for the values that name the coupling", "program": "dft", "known_error": "In our tests on crystals other than halides to which it gave 4 to 6 eV, HSE06 missed 14 measured band gaps by 0.4 eV on average, nearly always too narrow, and 28 edges of absorption by as much, either way."}, "notes": ["Coordinates of k are in the reciprocal axes of the conventional cell."], "values": {"band_gap_eV": 5.71, "gap_type": "direct", "valence_top_at": "zone-boundary point k = (0.5, 0, 0.5)", "conduction_bottom_at": "zone-boundary point k = (0.5, 0, 0.5)", "least_direct_gap_eV": 5.71, "band_gap_with_spin_orbit_eV": 5.71}, "structure": {"cell": {"a": 5.782, "c": 13.79}, "sites": [["La", "6c", 0, 0, 0.2462], ["Zn", "3a", 0, 0, 0], ["Zr", "3b", 0, 0, 0.5], ["O", "18f", 0.0015, 0.4097, 0.2493]], "relaxed_in": "r²SCAN", "starting_structure": "a calculated one from the Alexandria database"}, "ground_state": {"method": "r²SCAN", "program": "dft", "energy_above_hull_meV_per_atom": 57, "band_gap_eV": 4.28, "magnetic_order": "none"}, "notes_on_the_results": {"notes": ["Spin–orbit coupling doesn't change the gap in r²SCAN on this structure, and so is taken not to change HSE06's."]}, "run_times": {"this_property": ["HSE06 single point with band energies (10 atoms, 50 k-points, bands at 2 k-points): 14 s on 16 vCPUs (AMD EPYC).", "r²SCAN+SOC single point with band energies (10 atoms, 4×4×4 k-mesh, with a search for the band edges over many further k-points): 9 s on 16 vCPUs (AMD EPYC).", "Together these used 6.1 vCPU-minutes.", "Of these, the runs added for a study of the band edges with spin–orbit coupling (methods run: r²SCAN+SOC) used 2.4 vCPU-minutes.", "A calculation may also rest on runs that weren't added for it."]}}